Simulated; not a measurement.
{"formula": "LaPO4", "space_group": "P2_1/c", "property": "surface energy and band edges", "of": {"face": "(0 0 1)", "termination": "O, with 2 O at 0.65 Å beneath it as cut"}, "method": {"name": "r²SCAN on a slab, with HSE06 for the band edges that are marked so", "program": "dft", "known_error": "In our tests on ten faces, ionisation energies were on average 0.4 eV off in HSE06 and 0.8 in r²SCAN, and up to 1.1 and 1.7 too low (MgO), and seven faces' affinities 0.3 and 0.4 eV off on average, and up to 0.9 and 1.2; the surface energy is untested."}, "notes": ["The band edges are the crystal's own, and leave out the face's states in the gap.", "The cut breaks 13.0 La–O (2.48 to 2.69 Å) bonds per nm², for the two new faces together.", "The slab is bare and stoichiometric. A learned potential (PET-OMat) chose its cut and starting positions, from which r²SCAN relaxed it, with its middle held. A reconstruction may have been missed.", "The remaining notes are on the crystal's structure and ground state.", "The gap in r²SCAN is typically 20 to 30% too narrow, by our tests."], "caution": "The crystal's structure or ground state is in some doubt; see the notes after the results.", "structure": {"cell": {"a": 6.511, "b": 7.097, "c": 8.299, "beta": 126.42}, "sites": [["La", "4e", 0.1818, 0.16, 0.2826], ["P", "4e", 0.3078, 0.6638, 0.1953], ["O", "4e", 0.1173, 0.6693, 0.6195], ["O", "4e", 0.1958, 0.5078, 0.2506], ["O", "4e", 0.3293, 0.6075, 0.0264], ["O", "4e", 0.4186, 0.215, 0.1291]], "relaxed_in": "r²SCAN", "starting_structure": "a measured one from the Crystallography Open Database", "slab": {"atoms": 72, "thickness_A": 20.0, "surface_cell": {"a": 6.51, "b": 7.1, "gamma": 90.0}}}, "values": {"surface_energy_J_per_m2": 0.71, "ionisation_energy_eV": 7.69, "electron_affinity_eV": 2.32, "ionisation_energy_hse06_eV": 8.52, "electron_affinity_hse06_eV": 1.03, "gap_at_face_eV": 4.94, "filled_surface_states_above_valence_top_eV": 0.31, "empty_surface_states_below_conduction_bottom_eV": 0.13, "tensile_surface_stress_averaged_over_directions_N_per_m": 1.7, "outer_atoms_move_out_from_slab_middle_A": {"O": -0.05}}, "ground_state": {"method": "r²SCAN", "program": "dft", "energy_above_hull_meV_per_atom": 0, "magnetic_order": "none"}, "notes_on_the_results": {"notes": ["Another cut of this face gives 0.85 J/m².", "The remaining notes are on the crystal's structure and ground state.", "Only estimates put some other structures of this formula higher, so one may still be lower. They rest partly on a stored DFT result in the DFT code's r²SCAN, and partly on structures that a learned potential relaxed, and DFT didn't."]}, "run_times": {"this_property": ["The learned potential PET-OMat, first guess at the structure, which DFT may not use (24 atoms): 9 s on 4 vCPUs (AMD EPYC).", "The learned potential PET-OMat, screening and relaxations of candidate slabs, 3 runs (at most 128 atoms): from 4.0 min (1 face) to 19 min (16 faces) on 16 vCPUs (AMD EPYC), summing to 28 min.", "r²SCAN relaxation in a fixed cell, 8 runs (cell with vacuum): from 22 s (48 atoms, 9 k-points, 7 steps) to 61 s (72 atoms, 9 k-points, 6 steps) on 16 vCPUs (AMD EPYC), summing to 5.2 min.", "r²SCAN single point, 9 runs (cell with vacuum): from 14 s (48 atoms, 12 k-points) to 55 s (120 atoms, 12 k-points) on 16 vCPUs (AMD EPYC), summing to 4.1 min.", "r²SCAN single point, 6 runs: from 14 s (24 atoms, 48 k-points) to 35 s (48 atoms, 4 k-points, cell with vacuum) on 4 vCPUs (AMD EPYC), summing to 2.6 min.", "r²SCAN single point with band energies, 4 runs (12 k-points, cell with vacuum): from 58 s (72 atoms, bands at 20 k-points) to 2.2 min (120 atoms, bands at 17 k-points) on 16 vCPUs (AMD EPYC), summing to 5.5 min.", "r²SCAN single point with band energies, 2 runs (24 atoms, bands at 1 k-point): 9 s (3×3×3 k-mesh) and 11 s (24 k-points) on 4 vCPUs (AMD EPYC).", "HSE06 single point with band energies (24 atoms, 3×3×3 k-mesh, bands at 2 k-points): 28 s on 16 vCPUs (AMD EPYC).", "HSE06 single point, 4 runs (4 k-points, cell with vacuum): from 13 min (48 atoms) to 2.3 h (72 atoms) on 16 vCPUs (AMD EPYC), summing to 3.0 h.", "Together these used 59 vCPU-hours.", "These runs were for 4 cuts of its faces together."]}}